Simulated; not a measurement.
{"material": "6 layers of MoSe₂, stacked as AbA BcB CaC AbA BcB CaC", "series": ["6 layers of MoSe₂: the stacking changes", "MoSe₂ in rhombohedral (ABC) stacking: the number of layers changes"], "method": "Plane-wave PAW DFT in VASP, with static nuclei and a dipole correction, for a free-standing stack. It's relaxed in r²SCAN+rVV10 at 380 eV and 12×12 k-points, and again in each of rev-vdW-DF2, optB86b-vdW and LDA, on that method's own lattice. The lattice is the lone layer's. HSE06-D3(BJ) gives single points on the r²SCAN+rVV10 structures, at 350 eV and 6×6 k-points. Levels are generalised Kohn–Sham ones, on the mesh and the lines of symmetry, or for HSE06 on its mesh and at the main method's edges and valleys. Spin–orbit coupling is left out unless it's named, and starts with spin were tried in r²SCAN+rVV10. Each layer's type of structure is assumed, and it may never have been made in that form. The stacking is chosen, and keeps its threefold symmetry. It needn't be the lowest. The FFT grids are set by hand, so that compared runs share them, and VASP warns wherever one is under its accurate size.", "definitions": "A stacking's letters are its planes' sites from the bottom, with capitals for the anions and a space between layers. Two layers are parallel if the sites run the same way from the first plane of each to its second. The binding energy is against the layers alone on the same lattice, per area of one interface, and a spacing is between the facing planes of atoms. The potential's step is the electrostatic potential in the vacuum above less that below, and so is positive where the dipole points up. An electron's vacuum level is that much higher below than above. The polarisation is the dipole per area, which is ε₀ times the step. The moved electrons are those that cross the middle of a gap as the layers are put together.", "known_errors": ["Against measurements, r²SCAN+rVV10's mean absolute error, as a share of their mean, is 16% for the steps of BN's and four dichalcogenides' parallel stacks of 2 to 6 layers (chiefly Wang et al., arXiv:2108.07659, and Cao et al., arXiv:2407.20303; 14 values, mostly too low; 18% in changes between like cases, with 13 of 16 the right way; mark met); 0.3% for hexagonal layers' lattice constants, against their bulk crystals' (11 values, mostly too high; 2.2% in changes between like cases, with 53 of 53 the right way; mark met); 1.6% for the distances between layers' middles, against their bulk crystals' (13 values, mostly too high; 3.4% in changes between like cases, with 67 of 67 the right way; mark met). The marks are our own, and were set beforehand.", "r²SCAN+rVV10's steps are 10% off measured ones in bilayers and 20% in thicker stacks, for BN and dichalcogenides. It puts MoS₂'s above those of WS₂, MoSe₂ and WSe₂, where the one study of all four puts it lowest.", "The LDA has no long-range dispersion. Its binding energies in an early sample of bilayers differ from r²SCAN+rVV10's by 34% (144 cases, mostly below, and 50% at worst).", "Band edges and gaps weren't checked against measurements. These methods' gaps, HSE06's included, are usually under a free layer's quasiparticle gap."], "layers": [{"layer": "MoSe₂", "structure": "trigonal prismatic (H)", "r²SCAN+rVV10": {"own_lattice_constant_A": 3.302, "strain_percent": 0.0, "size_of_its_own_step_V": 0.0}}], "each_layer_against_the_one_below": ["parallel", "parallel", "parallel", "parallel", "parallel"], "lattice_constant_A": {"r²SCAN+rVV10": 3.302, "rev-vdW-DF2": 3.294, "optB86b-vdW": 3.291, "LDA": 3.244}, "binding_energy_meV_per_A2": {"r²SCAN+rVV10": 21.77, "LDA": 12.84}, "spacings_from_the_bottom_A": {"r²SCAN+rVV10": [3.249, 3.24, 3.238, 3.239, 3.248], "rev-vdW-DF2": [3.153, 3.155, 3.156, 3.155, 3.154], "optB86b-vdW": [3.166, 3.168, 3.169, 3.168, 3.167], "LDA": [3.036, 3.045, 3.047, 3.045, 3.036]}, "potential's_step_mV": {"r²SCAN+rVV10": -249.6, "rev-vdW-DF2": -274.1, "optB86b-vdW": -261.8, "LDA": -346.9, "HSE06-D3(BJ)": -241.3}, "methods_agree_on_its_sign": "yes", "polarisation_pC_per_m": {"r²SCAN+rVV10": -2.21, "rev-vdW-DF2": -2.427, "optB86b-vdW": -2.318, "LDA": -3.072, "HSE06-D3(BJ)": -2.137}, "rise_of_the_mean_potential_at_the_atoms_from_each_layer_to_the_next_mV": {"r²SCAN+rVV10": [-40.6, -49.9, -50.4, -50.5, -56.0], "rev-vdW-DF2": [-43.6, -54.9, -54.7, -54.8, -63.4], "rev-vdW-DF2 with spin–orbit coupling": [-43.8, -54.9, -54.8, -54.8, -63.3], "optB86b-vdW": [-42.1, -52.4, -52.3, -52.4, -60.1], "LDA": [-54.2, -69.2, -68.7, -68.8, -81.9], "HSE06": [-38.8, -48.2, -48.7, -48.8, -54.8]}, "electrons_moved_up_across_each_gap_1e12_per_cm2": {"r²SCAN+rVV10": [1.42, 1.53, 1.54, 1.53, 1.57]}, "gap_eV": {"r²SCAN+rVV10": 1.003, "rev-vdW-DF2": 0.808, "rev-vdW-DF2 with spin–orbit coupling": 0.785, "optB86b-vdW": 0.839, "LDA": 0.681, "HSE06": 1.423}, "valence_and_conduction_edges_against_the_vacuum_above_eV": {"r²SCAN+rVV10": [-5.301, -4.299], "rev-vdW-DF2": [-5.304, -4.496], "rev-vdW-DF2 with spin–orbit coupling": [-5.288, -4.502], "optB86b-vdW": [-5.267, -4.428], "LDA": [-5.271, -4.589], "HSE06": [-5.498, -4.075]}, "their_places": {"r²SCAN+rVV10": ["Γ, with 0%, 1%, 7%, 28%, 46% and 17% on the layers from the bottom", "0.56 of the way from Γ to K, with 24%, 39%, 25%, 9%, 2% and 0% on the layers from the bottom"], "rev-vdW-DF2 with spin–orbit coupling": ["Γ, with 0%, 0%, 5%, 25%, 50% and 20% on the layers from the bottom", "0.56 of the way from Γ to K, with 26%, 39%, 24%, 9%, 2% and 0% on the layers from the bottom"], "HSE06": ["Γ, with 0%, 1%, 9%, 30%, 45% and 16% on the layers from the bottom", "0.56 of the way from Γ to K, with 23%, 38%, 26%, 10%, 3% and 0% on the layers from the bottom"]}, "r²SCAN+rVV10_structure": {"cell_A": [[2.8598, -1.6511, 0.0], [2.8598, 1.6511, 0.0], [0.0, 0.0, 50.0]], "fractional_positions": {"Se": "0.0000 0.0000 0.1385; 0.0000 0.0000 0.2050; 0.3333 0.3333 0.2700; 0.3333 0.3333 0.3364; 0.6667 0.6667 0.4012; 0.6667 0.6667 0.4676; 0.0000 0.0000 0.5324; 0.0000 0.0000 0.5988; 0.3333 0.3333 0.6636; 0.3333 0.3333 0.7301; 0.6667 0.6667 0.7950; 0.6667 0.6667 0.8615", "Mo": "0.3333 0.3333 0.1717; 0.6667 0.6667 0.3032; 0.0000 0.0000 0.4344; 0.3333 0.3333 0.5656; 0.6667 0.6667 0.6968; 0.0000 0.0000 0.8282"}}, "run_times": ["r²SCAN+rVV10 relaxation in VASP, 3 runs (3 atoms): 43 to 174 s each on 8 vCPUs (AMD EPYC).", "r²SCAN+rVV10 relaxation in VASP (18 atoms): 1,184 s on 16 vCPUs (AMD EPYC).", "r²SCAN+rVV10 single point and bands in VASP (18 atoms): 575 s on 32 vCPUs (AMD EPYC).", "rev-vdW-DF2 relaxation in VASP, 2 runs (3 atoms): 89 to 103 s each on 8 vCPUs (AMD EPYC).", "rev-vdW-DF2 relaxation in VASP (18 atoms): 670 s on 16 vCPUs (Intel Xeon).", "rev-vdW-DF2 single point and bands in VASP (18 atoms): 210 s on 32 vCPUs (Intel Xeon).", "rev-vdW-DF2 single point and bands with spin–orbit coupling in VASP (18 atoms): 1,306 s on 32 vCPUs (AMD EPYC).", "optB86b-vdW relaxation in VASP, 2 runs (3 atoms): 77 to 102 s each on 8 vCPUs (AMD EPYC).", "optB86b-vdW relaxation in VASP (18 atoms): 920 s on 16 vCPUs (AMD EPYC).", "optB86b-vdW single point and bands in VASP (18 atoms): 208 s on 32 vCPUs (AMD EPYC).", "LDA relaxation in VASP, 2 runs (3 atoms): 33 to 53 s each on 8 vCPUs (AMD EPYC).", "LDA relaxation in VASP (18 atoms): 600 s on 16 vCPUs (AMD EPYC).", "LDA single point and bands in VASP (18 atoms): 179 s on 32 vCPUs (Intel Xeon).", "r²SCAN+rVV10 single points with spin in VASP (18 atoms): 2,222 s on 16 vCPUs (AMD EPYC).", "r²SCAN+rVV10 single points of the layers, together and alone, in VASP (18 atoms): 1,093 s on 16 vCPUs (AMD EPYC).", "HSE06-D3(BJ) single point in VASP (18 atoms): 1,549 s on 32 vCPUs (AMD EPYC)."]}